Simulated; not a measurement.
{"formula": "Rb2CaZnAs2", "space_group": "Ibam", "property": "electric field gradients and quadrupole couplings", "method": {"name": "r²SCAN+rVV10", "program": "dft", "known_error": "In our tests on 74 crystals, 83 quadrupole couplings of various elements lay typically 10% from the measured ones, and within 25% four times in five, though small ones can be far off."}, "notes": ["The gradients are for atoms at rest. Vzz is the tensor's principal value of largest size. A coupling is the size of eQVzz/h, for the isotope's tabulated quadrupole moment Q (Stone, IAEA, INDC(NDS)-0833, 2021).", "The remaining notes are on the crystal's structure and ground state.", "The gap in r²SCAN+rVV10 is typically 20 to 30% too narrow, by our tests."], "caution": "Some of these results are doubtful; see the notes after them.", "structure": {"cell": {"a": 6.725, "b": 15.548, "c": 6.814}, "sites": [["Rb", "8j", 0.2323, 0.3207, 0], ["Ca", "4a", 0, 0, 0.25], ["Zn", "4b", 0.5, 0, 0.25], ["As", "8j", 0.2196, 0.5885, 0]], "relaxed_in": "r²SCAN+rVV10", "starting_structure": "a calculated one from the Alexandria database"}, "values": {"sites": {"Rb": {"Vzz_1e21_V_per_m2": -4.02, "asymmetry": 0.41, "isotope": "87Rb", "quadrupole_coupling_size_MHz": 13.0, "highest_NQR_line_MHz": 6.66}, "Ca": {"Vzz_1e21_V_per_m2": 3.43, "asymmetry": 0.04, "isotope": "43Ca", "quadrupole_coupling_size_MHz": 3.38, "highest_NQR_line_MHz": 0.724}, "Zn": {"Vzz_1e21_V_per_m2": -1.27, "asymmetry": 0.95, "isotope": "67Zn", "quadrupole_coupling_size_MHz": 3.73, "highest_NQR_line_MHz": 0.996}, "As": {"Vzz_1e21_V_per_m2": -12.1, "asymmetry": 0.4, "Vzz_axis": "at 87° to its shortest bond (to Zn)", "isotope": "75As", "quadrupole_coupling_size_MHz": 90.9, "highest_NQR_line_MHz": 46.6}}}, "ground_state": {"method": "r²SCAN+rVV10", "program": "dft", "energy_above_hull_meV_per_atom": 35, "magnetic_order": "none"}, "notes_on_the_results": {"notes": ["By Löwdin's projections, As's p orbital along the axis of Vzz holds 1.60 electrons, and the two across it 1.50 each on average. These counts move charge from anions to cations, so they compare only between sites with like neighbours, and to about 0.03 electron. In our tests an imbalance of under 0.2 electron followed the gradient poorly.", "Where the asymmetry is near 1, Vzz's sign and axis say little."]}, "run_times": {"this_property": ["r²SCAN+rVV10 single point with electric field gradients (12 atoms, 120 k-points): 40 s on 4 vCPUs (Intel Xeon).", "r²SCAN+rVV10 single point (12 atoms, 120 k-points): 59 s on 4 vCPUs (Intel Xeon).", "Together these used 6.6 vCPU-minutes."]}}